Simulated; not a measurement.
{"formula": "Ta3Mo", "space_group": "P4/nmm", "property": "orbital make-up of the electronic states", "method": {"name": "r²SCAN, with Löwdin's projections of the states", "program": "our DFT code", "known_error": "In our tests on 61 crystals, our DFT code and VASP agreed within 0.05 eV on a centre and 1 point on a share nine times in ten, but another choice of orbitals often changes a share by 10 to 60% of itself, and typically moves a centre by 0.1 eV, or by 0.3 for an early metal's d and 0.7 for a metal's p."}, "notes": ["Our DFT code projects the states on free atoms' orbitals, made orthogonal by Löwdin's method, and our own script averages over energy, so counts and shares are approximate.", "A shell's centre is the mean energy of the middle 80% of its filled states, over all its element's atoms, and its marks are the means around their 10% and 90% points. Its count includes its share of the bonds, so a formally empty shell has one too.", "Energies are from the Fermi level, and states are counted down to −17 eV. A shell may have gaps between its marks, so its centre is a mean and needn't be a level. Weight in a distant band can pull a mark far out, and the centre too.", "Densities of states are of both spins, and are converged to about 5%, except beside narrow peaks and in dips. Those at the Fermi level are averaged over about 0.1 eV, so beside a steep edge they take in its tail.", "The rest of the states lies in shells that aren't named, such as most elements' outer s, or in no orbital, as between the atoms. Most metals' empty p shells aren't projected on, so their neighbours' counts and shares take in part of that weight.", "These states are calculated without spin–orbit coupling, which would split Ta 5d."], "values": {"filled_shells": {"Ta 5d": {"electrons_per_atom": 4.0, "centre_eV": -1.83, "lower_mark_eV": -3.9, "upper_mark_eV": -0.3}, "Mo 4d": {"electrons_per_atom": 5.4, "centre_eV": -1.93, "lower_mark_eV": -3.8, "upper_mark_eV": -0.4}}, "states_at_the_fermi_level_per_eV_per_atom": 1.09, "mean_states_per_eV_per_atom_in_ranges_from_the_fermi_level": {"−1.5 to 0 eV": 1.35, "−0.3 to 0 eV": 1.34, "0 to 0.3 eV": 0.81, "0 to 1.5 eV": 0.46}, "shares_at_the_fermi_level_percent": {"Ta 5d": 61, "Mo 4d": 24, "the rest": 15}, "states_at_the_fermi_level_per_eV_per_atom_of_its_element": {"Ta 5d": 0.88, "Mo 4d": 1.07}}, "structure": {"origin_choice": 2, "cell": {"a": 3.247, "c": 13.154}, "sites": [["Ta", "2c", 0.25, 0.25, 0.063], ["Ta", "2c", 0.25, 0.25, 0.5673], ["Ta", "2c", 0.25, 0.25, 0.8053], ["Mo", "2c", 0.25, 0.25, 0.3144]], "relaxed_in": "r²SCAN", "starting_structure": "a calculated one from the Alexandria database"}, "ground_state": {"method": "r²SCAN", "program": "our DFT code", "energy_above_hull_meV_per_atom": 15, "magnetic_order": "none"}, "notes_on_the_results": {"notes": ["Within 1.5 eV of the Fermi level the density of states, per eV and atom and averaged over about 0.1 eV, is highest (1.64) at −0.40 eV. It stays above half of that from −2.08 to +0.13 eV, which reaches beyond those 1.5 eV. Within 1.5 eV of the Fermi level it is lowest (0.23) at +1.25 eV.", "The remaining notes are on the crystal's structure and ground state.", "Another structure of this formula, one from Alexandria in space group Immm, lies 8 meV per atom below the crystal."]}, "run_times": {"this_property": ["Our DFT code, r²SCAN single point with density of states (8 atoms, 363 k-points, 2,000-point k-mesh for the density of states): 41 s on 4 vCPUs (Intel Xeon)."]}}